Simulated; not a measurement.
{"formula": "Li4Al3Ge3O12Cl", "space_group": "P-43n", "property": "second-order optical susceptibility", "method": {"name": "r²SCAN perturbation theory to third order, for the electrons at low frequency with the ions held", "program": "The DFT code, with our own scripts for the figures over directions", "known_error": "In our tests on 17 crystals with gaps over 1.5 eV in r²SCAN, a main entry was typically 15% from the one measured with infrared light and at worst 3 times it, in NaNO₂, and small entries were far rougher."}, "notes": ["The response has local fields but no excitons, and keeps r²SCAN's own gap, which is about 5.0 eV on its k-mesh, though a mesh can miss the band edges.", "d is half of χ⁽²⁾, in Voigt's notation with x, y and z along a, b and c. Symmetry, and Kleinman's at low frequency, gives the entries that aren't listed, and all change sign in the inverted crystal.", "A powder's d is Kurtz and Perry's root mean square over orientations, which ignores phase matching. The largest d is a size, without its sign.", "Miller's ratio is the powder's d over the cube of the mean linear susceptibility.", "A direction in square brackets is a lattice vector's.", "The remaining notes are on the crystal's structure and ground state.", "The gap in r²SCAN is typically 20 to 30% too narrow, by our tests."], "structure": {"cell": {"a": 8.591}, "sites": [["Li", "8e", 0.1717, 0.1717, 0.1717], ["Al", "6c", 0.25, 0.5, 0], ["Ge", "6d", 0.25, 0, 0.5], ["O", "24i", 0.1002, 0.3634, 0.6371], ["Cl", "2a", 0, 0, 0]], "relaxed_in": "r²SCAN", "starting_structure": "a calculated one from the Materials Project"}, "values": {"powder_d_pm_per_V": 0.45, "largest_d_with_pump_and_harmonic_polarised_alike_pm_per_V": 0.62, "light_polarised_for_that_d": "along [111]", "d_pm_per_V": {"d14": 0.53}, "refractive_index": 1.583, "miller_ratio_pm_per_V": 0.132}, "ground_state": {"method": "r²SCAN", "program": "dft", "energy_above_hull_meV_per_atom": 12, "magnetic_order": "none"}, "run_times": {"this_property": ["r²SCAN DFPT Raman tensors and χ⁽²⁾ with their ground state (46 atoms, 2×2×2 k-mesh, 3×3×3 k-mesh for the density and further k-points of its own for the field's response): 2.1 min on 16 vCPUs (Intel Xeon)."]}}